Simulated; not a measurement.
{"formula": "La2Si2O7", "space_group": "C2/m", "property": "point defect", "of": {"defect": "O vacancy", "site": ["O", "2c", 0, 0, 0.5]}, "method": {"name": "HSE06 supercell at one k-point, with the atoms held where r²SCAN left them after a search in PBEsol, and corrected for its size", "program": "VASP 6.6.1, with our DFT code for the band gap and the permittivities, and pydefect 0.10.1 for the correction", "known_error": "Seven anion vacancies' levels were 0.5 eV from measured ones on average."}, "notes": ["Only the nearest neighbours are listed, so longer bonds may be left out.", "The remaining notes are on the crystal's structure and ground state.", "The gap in r²SCAN is typically 20 to 30% too narrow, by our tests."], "caution": "Some of these results are doubtful; see the notes after them.", "values": {"host_band_gap_eV": 6.22, "stable_charges": [2, 0], "further_charges_may_be_stable": true, "transition_levels": [{"charges": "+2/0", "above_valence_band_eV": 4.37, "below_conduction_band_eV": 1.85}]}, "structure": {"cell": {"a": 7.269, "b": 9.497, "c": 4.771, "beta": 100.81}, "sites": [["La", "4g", 0, 0.3029, 0], ["Si", "4i", 0.2116, 0, 0.4194], ["O", "2c", 0, 0, 0.5], ["O", "4i", 0.3647, 0, 0.7146], ["O", "8j", 0.2344, 0.1415, 0.2347]], "relaxed_in": "r²SCAN", "starting_structure": "a calculated one from the Alexandria database"}, "ground_state": {"method": "r²SCAN", "program": "our DFT code", "energy_above_hull_meV_per_atom": 62, "magnetic_order": "none"}, "notes_on_the_results": {"notes": ["Charges from +2 to 0 were calculated, in a supercell of 66 atoms whose images lie 9.5 Å apart. There, at one mean-value k-point, away from Γ, VASP relaxed ten defect structures with PBEsol, and then, with r²SCAN, the best at each charge that the defect held. A relaxation stops, often at its first step in the second functional, once it is predicted to gain under 4 meV more in the first or 8 meV in the second, and that gain is counted. One that runs out of steps may have up to 50 meV left. The size correction (after Kumagai and Oba) uses a static permittivity of 9.8 to 11.5 by axis. Of three sites it is on the one that is lowest at a charge of +2, by 1.59 and 2.57 eV in PBEsol. Its other charges were started only there, and on another site its levels may differ.", "VASP then ran HSE06 on three of the defect's structures and on the perfect cell, with the atoms held. Those are the states that were stable in r²SCAN or might become so, and the hybrid hasn't tested any other charge. The valence-band top is the perfect cell's highest level, moved by r²SCAN's step from its k-point to the true top, and the gap of 6.2 eV is HSE06's by our DFT code.", "As the Fermi level rises through the gap, the defect's charge goes from +2 to 0. (+2/0) lies 4.37 eV above the valence-band top and 1.85 eV below the conduction-band bottom. It takes more than one electron at once (negative U), and there the charge +1 lies 1.16 eV higher. No negative state was found to be stable in the gap.", "Counting from the valence-band top, the study from r²SCAN's energies, in the same gap, has (+2/0) at 4.30 eV.", "At a charge of +2, one Si atom nearby moves 1.2 Å away from the site, and then has 4 O at 1.61 to 1.73 Å, while one other Si atom moves 1.2 Å away from the site. At a charge of 0, its 2 nearest Si (at first 1.65 Å away) move about 0.3 Å inwards.", "Much of the conduction-band bottom lies on La, whose 4f levels r²SCAN misplaces, so the defect's levels are less sure than usual. No run was made at a negative charge, since the search stops where PBEsol shows no level of the defect's own for more electrons, so such a state isn't ruled out.", "HSE06 often makes so wide a gap too narrow, by a few tenths of an eV or, in the widest, by over 2 eV, so levels may lie further from one edge or both than is given, and one just inside the true gap may be missed.", "The remaining notes are on the crystal's structure and ground state.", "The crystal lies 62 meV per atom above another structure of this formula, in space group P4_1."]}, "run_times": {"this_property": ["Our DFT code, r²SCAN single point (11 atoms, 75 k-points): 8 s on 4 vCPUs (AMD EPYC).", "Our DFT code, HSE06 single point with band energies (11 atoms, 36 k-points, bands at 3 k-points): 42 s on 16 vCPUs (AMD EPYC).", "Our DFT code, r²SCAN single point with band energies (11 atoms, 135 k-points, bands at 4 k-points): 10 s on 4 vCPUs (AMD EPYC).", "Our DFT code, r²SCAN DFPT Γ-point phonons, permittivity and Born charges with their ground state (11 atoms, 75 k-points, further k-points of its own for the field's response): 17 s on 16 vCPUs (AMD EPYC).", "pydefect, finite-size charge corrections, 10 runs: 2 to 5 s each on 4 vCPUs, summing to 25 s.", "Its runs, timed or not, include those on the perfect crystal, and the semilocal search for the defect's structures."]}}